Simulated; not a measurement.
{"film": "amorphous In–Zn oxide (In:Zn = 1:3)", "defect": "one H in an oxygen vacancy", "method": "Plane-wave PAW DFT in VASP 6.6.1, with the potentials In_d, Ga_d_GW, Zn, O and H, at 450 eV, in a periodic amorphous cell of about 72 metal atoms, made self-consistent at the one k-point (¼, ¼, ¼). Each run begins with a rough one in PBEsol, which in a charged cell gives a BRMIX warning, as it starts from neutral atoms. Every run is a single point at a structure that r²SCAN relaxed in our DFT code, in a cell that a learned potential had quenched. A defect's structure is a minimum from a search about one site. It needn't be the lowest there, nor its charge the stable one. The cell has one defect for about 100 O, and a uniform background cancels any charge. Its O are matched to the perfect film's by the least movement, which also names any vacant site, and a distance from the defect is from the nearest of that site and its H. r²SCAN and LAK are meta-GGAs, and HSE06 is a screened hybrid. A quadrupole coupling, as NMR sees it, is C_Q = eQV_zz/h, where V_zz is the largest principal value in size of the electric field gradient at the nucleus, with the atoms at rest and no spin. η is that tensor's asymmetry, from 0 to 1, and near 1 the sign of C_Q means little. Q is 2.85783 for ²H, −25.58 for ¹⁷O, 772 for ¹¹⁵In, 107 for ⁷¹Ga and 122 for ⁶⁷Zn, in mb (Pyykkö, Mol. Phys. 116, 1328, 2018), the last good to 8%. The cores are frozen, so their polarisation is left out. The atoms described are any H, any hydroxyl's O, the nearest metal to any H on metal and, where electrons are trapped, the nearby metal or pair of metals whose spheres gain most s electrons in r²SCAN. Beside an H, those must also match the metals that hold the electrons in our DFT code. If that leaves no O or no metal, the most changed one is added, which is that within 4 Å whose 1s level the defect moves most, up or down. In, Ga and Zn count as bonded to O within 2.65, 2.35 and 2.5 Å, and to H within 2.45, 2.2 and 2.25, and H to O within 1.3.", "film's_making": "The film is modelled by 7 cubic, periodic and stoichiometric cells of 153 atoms, with no surface and no hydrogen of their own. A learned potential cooled each from a melt, at 30 K/ps from 1,900 to 700 K, at no pressure. Most compositions were cooled more slowly, but those like this one then tend to crystallise. 3 more of this film's cells were dropped for beginning to crystallise. r²SCAN relaxed the cells to zero pressure, though a cube keeps a shear stress of about 1 GPa, and aged them: it put a vacancy (neutral, and +2) or a proton at each O, or a hydride beside each metal atom, relaxed, undid that and relaxed again, and kept any form that was over 0.04 eV lower with no O–O or metal–metal bond. A wider search can still find lower ones. A sputtered or ALD film isn't made so, and its structure may differ.", "known_errors": "Against PySCF's r²SCAN with all electrons in 11 small molecules, the gradients at In, Ga and Zn were on average 10 to 12% too small with the usual potentials, and 2 to 4% with semicore ones, which free the next s and p shells. With either they were about 4% too small at O, and 3% too large at H. In four cells of amorphous InGaZnO₄, semicore potentials raised In's by 10%, Ga's by 9% and Zn's by 4%. No value here is corrected for that. In five defects' cells with the usual potentials, a cutoff of 600 eV or four k-points moved an element's in r²SCAN by under 1% on average. No larger cell was tried, and no second code has repeated a film.", "lab_check": "Against seven measured couplings of Zn, Ga and O in crystalline oxides and hydroxides, r²SCAN's median miss was 20%, which misses our bar of 15%, LAK's 20% and HSE06's 18%. r²SCAN's were 20 to 26% too small at three Ga, 43% at the one Zn, and up to 17% too large at three O. With semicore potentials, which we tried afterwards, its median miss was 18%. We found none at In or H, or in a film.", "series": "Quadrupole couplings: single H atoms in oxygen vacancies in amorphous In–Zn oxide (In:Zn = 1:3)", "cell": {"name": "cell 1, site 129", "atoms_with_no_defect": "In18 Zn54 O81", "side_Å": 12.35, "film's_density_g/cm³": 6.03}, "charge": "−1", "hydrogen_is": "H on metal", "metals_about_the_vacant_site_in_the_perfect_film": "In3Zn", "atoms_within_4_Å_of_the_defect_or_described_below,_by_their_numbers_in_this_cell,_xyz_in_Å": "the vacant site: -3.35 0.13 0.34; H 152: 0.00 0.00 0.00; In 13: -3.81 -0.05 1.97; In 6: 1.63 0.50 -0.28; Zn 24: -1.41 0.57 0.83; O 111: -1.84 0.45 -1.18; Zn 71: -2.96 -0.99 -1.56; O 120: 1.78 -1.62 0.78; O 78: -0.50 -0.10 2.54; Zn 19: -5.57 1.36 -0.45; O 135: -4.40 -2.18 1.38; O 119: 1.43 -0.35 -2.37; O 104: -5.71 1.18 1.49; O 136: -1.15 2.60 0.35; O 74: 1.61 1.88 1.53; O 143: -1.64 -2.28 -0.87; In 17: -0.59 0.08 -2.93; Zn 48: -2.77 -2.80 0.58; O 113: -4.17 2.62 -1.17; In 1: 0.38 -3.02 0.07; Zn 64: 1.36 -0.95 2.58; O 151: -6.02 -0.40 -1.30; Zn 18: 0.75 3.22 0.23; O 140: 1.81 2.48 -1.26; In 8: -2.11 2.56 -1.58; Zn 39: 0.35 1.61 3.01; O 98: -1.06 -2.80 1.69; O 144: -3.64 1.50 3.64; Zn 44: -4.84 2.64 2.50; In 11: -6.15 -2.20 0.14; O 126: -3.54 -1.23 3.80; O 134: 3.70 0.65 -0.29; O 95: -4.06 -1.72 -2.90; O 137: 0.74 -3.35 -2.04", "about_this_form": ["A wider search in r²SCAN has since found a lower form at this site and charge.", "In r²SCAN this form's highest filled level lies over the conduction edge or within 0.3 eV of it, so in a larger cell the band may take its electrons.", "Its H is bonded as at charge +1, and metals nearby trap the two further electrons. Except in Ga-rich films with no In, such forms nearly always lie over their site's form at +1 in HSE06, even with the Fermi level at the conduction edge."], "nuclei": [{"nucleus": "²H of atom 152", "is": "an H on metal", "neighbours_(and_how_many_O_each_metal_has)": "In at 1.73 Å (5 O), Zn at 1.73 Å (3 O); nearest O at 2.23 and 2.53 Å", "C_Q_MHz": {"r²SCAN": 0.082, "LAK": 0.085, "HSE06": 0.084}, "η": {"r²SCAN": 0.19, "LAK": 0.18, "HSE06": 0.2}}, {"nucleus": "¹⁷O of atom 95", "is": "the most changed O within 4 Å", "neighbours_(and_how_many_O_each_metal_has)": "Zn at 1.88 Å (3 O), Zn at 1.95 Å (4 O), Zn at 1.99 Å (4 O), Zn at 2.00 Å (4 O)", "from_the_defect_Å": 3.8, "in_the_perfect_film": "Zn at 1.94 Å (4 O), Zn at 1.97 Å (4 O), Zn at 1.97 Å (4 O), Zn at 1.98 Å (4 O)", "moved_from_there_Å": 0.08, "in_the_perfect_film_in_r²SCAN": {"C_Q_MHz": 3.02, "η": 0.48}, "C_Q_MHz": {"r²SCAN": 3.41, "LAK": 3.29, "HSE06": 3.44}, "η": {"r²SCAN": 0.15, "LAK": 0.18, "HSE06": 0.13}}, {"nucleus": "¹¹⁵In of atom 6", "is": "the nearest metal to an H on metal", "neighbours": "O at 2.07, 2.22, 2.27, 2.27 and 2.37 Å; H at 1.73 Å; nearest metal Zn at 2.90 Å", "from_the_defect_Å": 1.73, "in_the_perfect_film": "O at 2.10, 2.11, 2.21, 2.26, 2.29 and 2.29 Å; nearest metal Zn at 2.87 Å", "moved_from_there_Å": 0.13, "in_the_perfect_film_in_r²SCAN": {"C_Q_MHz": -233, "η": 0.38}, "C_Q_MHz": {"r²SCAN": -421, "LAK": -421, "HSE06": -441}, "η": {"r²SCAN": 0.07, "LAK": 0.07, "HSE06": 0.07}}, {"nucleus": "¹¹⁵In of atom 13", "is": "a metal with a share of the trapped electrons", "neighbours": "O at 2.20, 2.28, 2.29 and 2.31 Å; nearest metal Zn at 2.73 Å", "from_the_defect_Å": 1.7, "in_the_perfect_film": "O at 2.12, 2.16, 2.22, 2.23, 2.32 and 2.40 Å; nearest metal Zn at 3.01 Å", "moved_from_there_Å": 0.83, "s_electrons_gained_in_r²SCAN": 0.21, "in_the_perfect_film_in_r²SCAN": {"C_Q_MHz": -227, "η": 0.42}, "C_Q_MHz": {"r²SCAN": -203, "LAK": -218, "HSE06": -219}, "η": {"r²SCAN": 0.54, "LAK": 0.47, "HSE06": 0.53}}], "other_atoms_within_4_Å": {"columns": "the atom (and its neighbours), its distance from the defect in Å, C_Q in MHz in the perfect film in r²SCAN, the same here in r²SCAN, LAK and HSE06, and η here in r²SCAN", "rows": ["Zn 24 (3 O and 1 H, was 4 O) 1.73 20.7 14.0 15.2 15.5 0.83", "O 111 (In2Zn2, was In3Zn) 2.17 4.14 3.85 3.77 3.94 0.18", "Zn 71 (3 O, was 4 O) 2.25 -20.6 46.3 47.0 47.1 0.66", "O 120 (In2Zn2) 2.53 3.18 -2.81 -2.69 -2.98 0.28", "O 78 (InZn3) 2.59 3.14 3.57 3.33 3.65 0.34", "Zn 19 (4 O, was 5 O) 2.66 9.9 14.6 14.9 14.8 0.49", "O 135 (In2Zn2) 2.75 1.25 -1.80 1.76 -1.94 0.98", "O 119 (In2Zn2, was In3Zn2) 2.79 1.81 2.88 2.69 3.07 0.64", "O 104 (In2Zn2) 2.82 -1.79 1.90 1.70 1.98 0.86", "O 136 (InZn3) 2.87 1.92 0.81 0.82 0.75 0.52", "O 74 (InZn3) 2.91 -3.25 -2.39 2.30 -2.52 0.99", "O 143 (InZn3) 2.94 3.15 4.09 3.89 4.23 0.87", "In 17 (5 O) 2.99 228 175 173 187 0.73", "Zn 48 (4 O) 3.00 -24.8 -20.4 -20.9 -21.7 0.69", "O 113 (InZn3) 3.02 -2.39 -2.36 -2.21 -2.52 0.34", "In 1 (6 O, was 5 O) 3.05 246 271 269 283 0.55", "Zn 64 (4 O) 3.07 16.6 12.1 12.4 12.2 0.44", "O 151 (In2Zn2) 3.18 3.31 3.04 2.96 3.13 0.37", "Zn 18 (4 O) 3.31 13.8 15.9 16.4 16.2 0.77", "O 140 (InZn3) 3.32 3.15 3.14 2.86 3.33 0.85", "In 8 (6 O) 3.34 265 143 142 149 0.85", "Zn 39 (4 O) 3.43 -10.9 -8.6 -8.7 -8.8 0.70", "O 98 (In3Zn) 3.44 -1.78 -1.86 -1.79 -1.94 0.28", "O 144 (InZn3) 3.58 5.18 4.13 -3.89 4.42 0.97", "Zn 44 (4 O) 3.62 -10.8 13.2 13.4 13.4 0.79", "In 11 (6 O) 3.64 285 306 303 320 0.36", "O 126 (In3Zn2, was In2Zn2) 3.72 -1.49 -1.39 -1.36 -1.44 0.54", "O 134 (In3Zn) 3.77 -4.16 -3.80 -3.68 -3.98 0.97", "O 137 (InZn3) 3.99 1.40 -1.26 -1.26 -1.33 0.98"]}, "run_times": ["r²SCAN ground state, with core levels and field gradients, in VASP, 2 runs (153 atoms): 464 to 609 s each on 16 vCPUs (AMD EPYC).", "LAK ground state, with core levels and field gradients, in VASP (153 atoms): 591 s on 16 vCPUs (AMD EPYC).", "HSE06 ground state, with core levels and field gradients, in VASP (153 atoms): 2,974 s on 16 vCPUs (AMD EPYC)."]}